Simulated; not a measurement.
{"series": "[CH3][N]1[SiH]2[N]([CH3])[C]12[CH3]* → cyclo[C(CH3)N(CH3)SiHN(CH3)]*, on the clean faces of conductors", "what_changes": "the face", "about": "These values are gathered from the members' own records, and the series may have further members that aren't given here. A pair of members is compared in the methods that have both. The methods disagree on it if two put it in opposite orders, each by more than any stated margin, and it's otherwise too close to tell if one is within that margin. Signs are counted likewise. A percentage is null where the mean size is within the margin. Agreement between methods doesn't show that they're right.", "quantities": [{"quantity": "the reaction's energy, in eV", "methods_and_checks": ["Plane-wave PAW DFT. rev-vdW-DF2 made the structures and vibrations, from starts that learned potentials proposed, and r²SCAN+rVV10, optB88-vdW and RPBE are single points on those structures. optB88-vdW is close kin to rev-vdW-DF2, so their agreement shows little, and RPBE has no dispersion, so it binds large fragments too weakly. A star marks what is adsorbed. Each fragment is alone in its cell on a clean face, where a film that grows is crowded and rough. Energies are electronic, with no zero-point energy unless they say so. Against 9 binding energies of H, O and small molecules on Ru, Rh and Ir, derived from measurements, the mean absolute error was 0.33 eV (29% of the mean size) in rev-vdW-DF2, 0.49 (43%) in r²SCAN+rVV10, 0.33 (29%) in optB88-vdW and 0.29 (25%) in RPBE. In rev-vdW-DF2, all of them were too strong. RPBE's error is mostly that of NH₃ and two alkanes, which it binds too weakly or not at all. In rev-vdW-DF2, 7 differences between them of over 0.2 eV (0.61 on average) were 25% off, and 100% had the right sign. So rev-vdW-DF2 missed our pass mark (0.2 eV and 25%, with differences under 50% off and 85% right in sign). Trends between faces are barely tested. No measured case had a halogen, a precursor or a large ligand, or was on Mo or a compound."], "members": [{"member": "Co(0001)", "rev-vdW-DF2": 0.26, "r²SCAN+rVV10": 0.47, "optB88-vdW": 0.25, "RPBE": 1.2}, {"member": "Ir(111)", "note": "[CH3][N]1[SiH]2[N]([CH3])[C]12[CH3]* has a pose 0.17 eV lower in rev-vdW-DF2 that counts as broken, though its Si–C distance is only 2.44 Å, so its energy depends on where a bond is taken to end.", "rev-vdW-DF2": -0.64, "r²SCAN+rVV10": -0.72, "optB88-vdW": -0.59, "RPBE": -0.53}, {"member": "Ni(111)", "optB88-vdW": 0.61, "RPBE": 1.39}, {"member": "NiSi(010)", "note": "[CH3][N]1[SiH]2[N]([CH3])[C]12[CH3]* has a pose 0.10 eV lower in rev-vdW-DF2 that counts as broken, though its Si–C distance is only 2.55 Å, so its energy depends on where a bond is taken to end.", "rev-vdW-DF2": -0.13, "r²SCAN+rVV10": -0.14, "optB88-vdW": -0.09, "RPBE": 0.01}]}, {"quantity": "the barrier, as the rise from the reactants to the highest of them, the top and the products, in eV", "methods_and_checks": ["Plane-wave PAW DFT. rev-vdW-DF2 made the structures and vibrations, from starts that learned potentials proposed, and r²SCAN+rVV10, optB88-vdW and RPBE are single points on those structures. optB88-vdW is close kin to rev-vdW-DF2, so their agreement shows little, and RPBE has no dispersion, so it binds large fragments too weakly. A star marks what is adsorbed. Each fragment is alone in its cell on a clean face, where a film that grows is crowded and rough. Energies are electronic, with no zero-point energy unless they say so. Against 15 barriers of small molecules on Ru, Rh, Ir and NiAl, derived from measurements (three are those of functionals that match molecular beams, one of them RPBE), the mean absolute error was 0.41 eV (46% of the mean size) in rev-vdW-DF2, 0.50 (55%) in r²SCAN+rVV10, 0.35 (39%) in optB88-vdW and 0.16 (18%) in RPBE. On average rev-vdW-DF2 put the 7 from the gas 0.56 eV (77%) too low, the 5 splittings on the surface 0.29 eV (31%) too low and the 3 recombinations 0.28 eV (22%) too high. In rev-vdW-DF2, 29 differences between them of over 0.2 eV (0.87 on average) were 58% off, and 86% had the right sign. So rev-vdW-DF2 missed our pass mark (0.2 eV and 25%, with differences under 50% off and 85% right in sign). RPBE met it. Trends between faces are barely tested. No measured case had a halogen, a precursor or a large ligand, or was on Mo or a silicide."], "members": [{"member": "Co(0001)", "note": "The Si–C distance is already 2.45 Å in the minimum before this saddle, which is past what counts as a bond. Further bonds part past its top. On PET-MAD the molecule broke as it landed in 99 of 112 tries, so it probably also has a faster way to split than this one.", "r²SCAN+rVV10": 0.68, "optB88-vdW": 0.58, "RPBE": 1.56}, {"member": "Ir(111)", "note": "Further bonds part past its top. [CH3][N]1[SiH]2[N]([CH3])[C]12[CH3]* has a pose 0.17 eV lower in rev-vdW-DF2 that counts as broken, though its Si–C distance is only 2.44 Å, so its energy depends on where a bond is taken to end. On PET-MAD the molecule broke as it landed in 82 of 112 tries, so it probably also has a faster way to split than this one.", "rev-vdW-DF2": 0.34, "r²SCAN+rVV10": 0.34, "optB88-vdW": 0.38, "RPBE": 0.34}, {"member": "Ni(111)", "note": "Further bonds part past its top. On PET-MAD the molecule broke as it landed in 69 of 112 tries, so it probably also has a faster way to split than this one.", "optB88-vdW": 0.61, "RPBE": 1.39}, {"member": "NiSi(010)", "note": "The Si–C distance is already 2.55 Å in the minimum before this saddle, which is past what counts as a bond. Further bonds part past its top. [CH3][N]1[SiH]2[N]([CH3])[C]12[CH3]* has a pose 0.10 eV lower in rev-vdW-DF2 that counts as broken, though its Si–C distance is only 2.55 Å, so its energy depends on where a bond is taken to end. On PET-MAD the molecule broke as it landed in 22 of 112 tries, so it probably also has a faster way to split than this one.", "rev-vdW-DF2": 0.0, "r²SCAN+rVV10": 0.0, "optB88-vdW": 0.01, "RPBE": 0.01}]}]}